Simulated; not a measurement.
{"formula": "Ba2Ca(PO4)2", "space_group": "C2/m", "property": "electric field gradients and quadrupole couplings", "method": {"name": "r²SCAN", "program": "dft", "known_error": "In our tests on 74 crystals, 83 quadrupole couplings of various elements lay typically 10% from the measured ones, and within 25% four times in five, though small ones can be far off."}, "notes": ["The gradients are for atoms at rest. Vzz is the tensor's principal value of largest size. A coupling is the size of eQVzz/h, for the isotope's tabulated quadrupole moment Q (Stone, IAEA, INDC(NDS)-0833, 2021). A site's number counts its element's sites in the structure's order.", "The remaining notes are on the crystal's structure and ground state.", "The gap in r²SCAN is typically 20 to 30% too narrow, by our tests."], "caution": "Some of these results are doubtful; see the notes after them.", "structure": {"cell": {"a": 12.39, "b": 5.45, "c": 6.821, "beta": 104.79}, "sites": [["Ba", "4i", 0.3267, 0, 0.287], ["Ca", "2a", 0, 0, 0], ["P", "4i", 0.3517, 0, 0.7916], ["O", "4i", 0.2373, 0, 0.6348], ["O", "4i", 0.4473, 0, 0.6856], ["O", "8j", 0.141, 0.2702, 0.0716]], "relaxed_in": "r²SCAN", "starting_structure": "a calculated one, made by putting other elements into a structure from the Materials Project or the Crystallography Open Database and relaxing it with the learned potential PET-OMat"}, "values": {"sites": {"Ba": {"Vzz_1e21_V_per_m2": 8.55, "asymmetry": 0.85, "isotope": "137Ba", "quadrupole_coupling_size_MHz": 48.8, "highest_NQR_line_MHz": 27.2}, "Ca": {"Vzz_1e21_V_per_m2": 12.2, "asymmetry": 0.22, "isotope": "43Ca", "quadrupole_coupling_size_MHz": 12.0, "highest_NQR_line_MHz": 2.56}, "P": {"Vzz_1e21_V_per_m2": 1.04, "asymmetry": 0.96}, "O1": {"Vzz_1e21_V_per_m2": 7.56, "asymmetry": 0.05, "Vzz_axis": "towards a neighbouring P", "isotope": "17O", "quadrupole_coupling_size_MHz": 4.68, "highest_NQR_line_MHz": 1.4}, "O2": {"Vzz_1e21_V_per_m2": 7.6, "asymmetry": 0.19, "Vzz_axis": "towards a neighbouring P", "isotope": "17O", "quadrupole_coupling_size_MHz": 4.71, "highest_NQR_line_MHz": 1.4}, "O3": {"Vzz_1e21_V_per_m2": 7.82, "asymmetry": 0.16, "Vzz_axis": "towards a neighbouring P", "isotope": "17O", "quadrupole_coupling_size_MHz": 4.84, "highest_NQR_line_MHz": 1.44}}}, "ground_state": {"method": "r²SCAN", "program": "dft", "energy_above_hull_meV_per_atom": 60, "magnetic_order": "none"}, "notes_on_the_results": {"notes": ["By Löwdin's projections, O1's p orbital along the axis of Vzz holds 1.57 electrons, and the two across it 1.76 each on average; O2's p orbital along the axis of Vzz holds 1.56 electrons, and the two across it 1.77 each on average; O3's p orbital along the axis of Vzz holds 1.57 electrons, and the two across it 1.76 each on average. These counts move charge from anions to cations, so they compare only between sites with like neighbours, and to about 0.03 electron. In our tests such counts followed large changes of a gradient, but not always those of about 10%.", "Where the asymmetry is near 1, Vzz's sign and axis say little."]}, "run_times": {"this_property": ["r²SCAN single point with electric field gradients (13 atoms, 192 k-points): 17 s on 4 vCPUs (AMD EPYC).", "r²SCAN single point (13 atoms, 192 k-points): 25 s on 4 vCPUs (AMD EPYC).", "Together these used 2.8 vCPU-minutes."]}}